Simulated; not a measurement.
{"formula": "ErS", "space_group": "Fm-3m", "property": "optical response and colour of a metal", "method": {"name": "r²SCAN", "program": "our DFT code", "known_error": "In our tests on 21 metals, its reflectance near 633 nm missed the measured one by 4 percentage points in the median, but by 19 to 28 in copper, TiN and AuAl₂, and in an earlier test by 38 in VN."}, "notes": ["The spectrum is that of independent particles, without local fields or spin–orbit coupling. The free electrons' damping isn't calculated, but taken as 0.1 eV. The transitions between bands are smeared by 0.1 eV, and their lifetimes, which would smooth peaks and dips, are left out.", "A reflectance is a flat surface's at normal incidence, and the colour is that of its mirror reflection in daylight. They and ε are means over polarisations. The film is free-standing and has that mean ε, and the sunlight is AM1.5G. The sphere is far smaller than the wavelength, and a value for a range is a mean over photon energy.", "The 4f electrons of Er are held in the core, so every transition from or to them is missing.", "The lowest plasmon is taken as the first energy at which ε₁ rises through zero with an ε₂ under 2, or under 5 if that zero is sharp. The strongest peak of energy loss can lie far higher.", "The remaining notes are on the crystal's structure and ground state.", "Er is calculated as trivalent, with its 4f electrons held in the core, so their moment and levels are left out. Its PAW file is pslibrary's, regenerated with an added f projector that was set by agreement with VASP."], "structure": {"cell": {"a": 5.44}, "sites": [["Er", "4a", 0, 0, 0], ["S", "4b", 0.5, 0.5, 0.5]], "relaxed_in": "r²SCAN", "starting_structure": "a measured one from the Crystallography Open Database"}, "values": {"unscreened_plasma_energy_of_free_electrons_eV": 7.28, "lowest_plasmon_eV": 3.22, "interband_onset_eV": null, "width_of_clear_window_above_plasmon_eV": 0.0, "reflectance_percent": {"450 nm": 52, "550 nm": 82, "633 nm": 89, "650 nm": 89}, "permittivity_at_633_nm": {"ε1": -9.1, "ε2": 1.9}, "interband_ε2": {"0.5 eV": 5.4, "0.75 eV": 2.3, "1 eV": 1.5, "1.25 eV": 1.5, "1.5 eV": 1.3, "2 eV": 1.2, "3 eV": 1.3, "5 eV": 2.6}, "plasmonic_quality_−ε1/ε2_at_633_nm": 4.8, "colour_CIELAB": {"L*": 92, "a*": -4, "b*": 24, "C*": 24}, "sunlight_absorbed_by_an_opaque_piece_percent": 18, "daylight_through_a_10_nm_film_percent": 74, "absorption_of_a_small_sphere_in_water_um2_per_um3": {"400 to 700 nm": 71, "700 to 1350 nm": 1.6}, "mean_interband_ε2_from_800_to_2500_nm": 2.0}, "ground_state": {"method": "r²SCAN", "program": "our DFT code", "energy_above_hull_meV_per_atom": 0, "magnetic_order_without_4f_moments": "none"}, "notes_on_the_results": {"notes": ["With the transitions between bands, the lowest plasmon lies at 3.22 eV, where the mean ε₁ rises through zero and ε₂, with the free electrons' part, is 1.4.", "Up to 8 eV, the mean ε₂ of the transitions between bands has a local peak of 1.3 at 3.0 eV. It is already over 1 at 0.3 eV, the lowest energy that is looked at, so no onset is given. But it falls under 1 higher up. Counting only energies below 5 eV, it stays there longest from 3.58 eV, and that stretch ends at 4.23 eV. It is over 1 at the plasmon, so no clear window, in which it would stay under 1, opens there.", "Between 0.5 and 5 eV, a small sphere of it in water absorbs with its most prominent peak at 2.49 eV, where its cross-section for each volume is 188 μm² per μm³ and ε is −3.5 + 1.4i. The sphere's plasmon needs ε₁ near −3.5 and a small ε₂."]}, "run_times": {"this_property": ["Our DFT code, r²SCAN single point with independent-particle optics (2 atoms, 11×11×11 k-mesh, 18 empty bands): 10 s on 4 vCPUs (AMD EPYC)."]}}